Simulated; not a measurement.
{"formula": "Y6Rh5In", "space_group": "Immm", "property": "Bader charges", "method": {"name": "r²SCAN, with Bader's analysis of the density", "program": "our DFT code", "known_error": "In our tests on over 100 crystals, our DFT code's and VASP's mean charges of an element differed by 0.01 e in the median, and by about 0.3 e at most, in perchlorates, where our DFT code's match a calculation with all the electrons."}, "notes": ["Sites are numbered by element in the order of the structure's list, and are given only where an element's atoms differ by 0.05 e or more.", "A Bader charge is not an oxidation state: in a salt it's usually smaller, and in an alloy it also counts how the atoms share the space.", "Our own script averages the atoms' charges, and gives any maximum of the density on a bond between two like atoms of a non-metal or metalloid to those atoms.", "Electrons between the atoms, as in an electride, count as an atom's unless the density has a maximum there."], "values": {"mean_charges_e": {"Y": 1.6, "Rh": -1.72, "In": -0.97}, "charges_of_unlike_sites_e": {"Rh1": -1.77, "Rh2": -1.7, "Rh3": -1.71}, "mean_basin_volumes_Å3": {"Y": 15.1, "Rh": 26.9, "In": 27.0}}, "structure": {"cell": {"a": 4.889, "b": 7.024, "c": 14.663}, "sites": [["Y", "4g", 0, 0.2331, 0], ["Y", "8l", 0, 0.258, 0.3276], ["Rh", "2b", 0, 0.5, 0.5], ["Rh", "4i", 0, 0, 0.1682], ["Rh", "4j", 0.5, 0, 0.3379], ["In", "2c", 0.5, 0.5, 0]], "relaxed_in": "r²SCAN", "starting_structure": "a calculated one from the Alexandria database"}, "ground_state": {"method": "r²SCAN", "program": "our DFT code", "energy_above_hull_meV_per_atom": 65, "magnetic_order": "none"}, "run_times": {"this_property": ["Our DFT code, r²SCAN single point with Bader charges (12 atoms, 360 k-points): 21 s on 16 vCPUs (Intel Xeon)."]}}